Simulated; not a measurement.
{"material": "amorphous Sn₄₄Ga₂₉In₂₇ oxide", "family": "amorphous oxide semiconductors", "design": {"base": "Sn", "second": "Ga", "second_percent": 29, "third": "In", "third_percent": 27, "fourth": null, "fourth_percent": 0}, "nominal_atomic_percent": {"Ga": 10.66, "In": 9.93, "O": 63.24, "Sn": 16.18}, "method": "One cell of this glass, which learned potentials quenched from the melt and DFT then relaxed. One cell's values scatter about the glass's. Springs kept the hot anions from pairing. So fast a quench leaves more disorder than a real glass has, and the composition may really crystallise or unmix. VASP then calculated the cells in r²SCAN+rVV10 at one k-point, without spin. A cell counts as relaxed if no force is over 0.15 eV/Å. A learned potential proposes how the ions follow a strain or a field, and directions in which it slides are pinned. That can leave one cell's modulus a fifth too high. The moduli are Voigt's averages, an upper bound. Neighbours are counted within 1.32 times the cation's usual distance to its three nearest anions, and their means are over the cations. The mean bond length averages each kind of bond's median. The formation energy is from the elements' crystals and molecules, whose runs had their own cutoff and k-meshes, with no correction. The electrons' responses are plain r²SCAN's. ε∞ is from our DFT code, by perturbation theory on a 3×3×3 mesh, with the cells as VASP had relaxed them. The ions' part of κ is VASP's, with Born charges from a finite field at one k-point. The spectrum is VASP's, of independent electrons on a 3×3×3 mesh, with the empty bands raised by HSE06's shift. Tauc's line is fitted where α is 30,000 to 200,000 per cm, and no gap is given where it ends well below the cells' lowest transitions. The index is at 633 nm, from our DFT code's ε∞, with that spectrum's dispersion.", "check_against_measurements": {"summary": "Against measurements on dense films and bulk glasses of oxides and oxynitrides, this method's mean error, and its root-mean-square error in a change, were: density 1% low and 5% (45 cases); Young's modulus 18% low and 21% (29 cases); index 1% high and 3% (34 cases); dielectric constant κ 3% low and 37% (76 cases); Tauc gap 13% low and 23% (31 cases, and 1 with no value). Over amorphous materials of all sorts, they were 1% high and 2% for 50 bond lengths, and 1% high and 13% for 53 coordination numbers. No formation energy or thermal conductivity was compared. Those cases had ε∞ from VASP's finite field at one k-point, so the index and κ with our DFT code's ε∞ haven't been compared with measurements.", "properties": {"density": {"bar": "met", "least_change_taken_as_resolved": "12%"}, "Young's modulus": {"bar": "missed, with an error in a change of 21% (23% among films), against a bar of 11% and 64% for predicting no change", "least_change_taken_as_resolved": "26%"}, "refractive index": {"bar": "missed, with an error in a change of 4.1% among films, against a bar of 3.5% and 19% for predicting no change", "least_change_taken_as_resolved": "7%"}, "dielectric constant κ": {"bar": "missed, with an error in a change of 37% (45% among films), against a bar of 15% and 90% for predicting no change", "least_change_taken_as_resolved": "57%"}, "mean bond length": {"bar": "missed, with an error in a change of 2.7% among films, against a bar of 2% and 22% for predicting no change", "least_change_taken_as_resolved": "4%"}, "mean coordination number": {"bar": "missed, with an error in a change of 13% (15% among films), against a bar of 10% and 69% for predicting no change", "least_change_taken_as_resolved": "17%"}}}, "atoms_in_the_cell": {"Ga": 11, "In": 9, "O": 62, "Sn": 16}, "density_g_per_cm3": 6.303, "youngs_modulus_gpa": 120.643, "mean_coordination": 5.444, "mean_bond_length_angstrom": 2.053, "formation_energy_ev_per_atom": -1.815, "static_dielectric_constant": 14.244, "refractive_index": 2.091, "bulk_modulus_gpa": 106.382, "shear_modulus_gpa": 46.012, "electronic_dielectric_constant": 4.169, "hse06_gap_between_levels_at_gamma_ev": 2.505, "failures": [], "structure_from_the_learned_potential": {"cubic_cell_side_angstrom": 10.751, "positions_angstrom": {"Ga": [[10.304, 2.536, 7.863], [7.441, 9.384, 0.221], [2.662, 0.564, 0.185], [5.093, 5.415, 1.006], [8.176, 4.089, 2.06], [10.497, 9.199, 1.087], [5.691, 4.945, 4.443], [0.159, 5.865, 1.432], [7.881, 5.151, 10.082], [0.206, 6.219, 5.186], [10.253, 3.347, 4.71]], "In": [[4.035, 7.2, 5.588], [4.943, 9.61, 2.365], [2.12, 8.943, 3.69], [4.71, 0.044, 5.457], [0.0, 0.021, 9.257], [1.816, 1.574, 2.92], [9.799, 9.541, 4.328], [1.424, 0.678, 6.004], [8.306, 1.702, 10.619]], "O": [[0.459, 1.806, 4.428], [7.751, 8.837, 3.719], [10.136, 4.402, 7.909], [6.03, 5.546, 10.032], [0.564, 4.944, 10.613], [6.921, 6.354, 4.131], [9.189, 10.456, 0.119], [3.29, 8.555, 6.941], [5.018, 2.883, 8.261], [1.356, 9.988, 0.068], [7.084, 2.199, 1.748], [8.313, 9.289, 6.695], [4.443, 3.582, 0.75], [6.449, 0.275, 10.711], [7.549, 1.267, 8.541], [10.198, 1.98, 9.619], [1.746, 7.294, 9.142], [6.425, 4.663, 6.224], [6.318, 8.415, 1.418], [4.542, 5.547, 2.866], [9.446, 4.997, 5.164], [8.896, 3.023, 3.391], [4.09, 8.84, 9.944], [2.662, 0.16, 4.183], [6.072, 3.312, 3.7], [1.559, 4.774, 2.099], [2.495, 4.063, 9.073], [10.373, 8.778, 8.678], [4.452, 6.391, 7.889], [5.645, 0.629, 3.398], [1.68, 10.474, 8.015], [8.839, 8.247, 1.065], [2.031, 6.93, 4.379], [9.024, 2.697, 6.329], [3.166, 8.625, 1.889], [8.612, 3.769, 0.293], [8.208, 6.631, 7.026], [9.682, 7.501, 4.681], [6.976, 8.543, 9.308], [7.501, 4.198, 8.515], [6.945, 5.49, 1.578], [8.766, 0.507, 4.673], [1.048, 4.552, 4.759], [9.33, 5.706, 2.297], [9.198, 6.423, 9.562], [3.617, 1.16, 9.486], [3.391, 5.972, 0.355], [1.243, 2.488, 7.154], [0.584, 6.722, 6.977], [0.326, 9.845, 2.726], [3.451, 1.384, 6.395], [3.327, 2.965, 3.301], [0.766, 7.561, 1.06], [5.346, 10.293, 7.612], [10.081, 0.63, 7.28], [6.528, 1.244, 5.75], [0.842, 9.379, 5.574], [4.384, 8.954, 4.341], [1.772, 2.12, 0.85], [4.013, 5.145, 5.333], [3.899, 0.616, 1.55], [5.875, 7.957, 6.378]], "Sn": [[5.611, 0.93, 8.984], [4.983, 8.367, 8.235], [5.58, 4.81, 8.138], [2.409, 4.073, 0.334], [7.372, 1.701, 3.865], [2.752, 4.93, 3.727], [7.759, 7.203, 2.419], [8.387, 4.599, 6.766], [4.959, 2.286, 2.23], [0.418, 5.792, 8.832], [8.193, 0.649, 6.683], [2.626, 7.851, 0.137], [8.619, 8.016, 8.365], [7.624, 7.75, 5.43], [3.027, 2.467, 7.998], [1.362, 8.573, 7.47]]}}, "structure_relaxed_by_dft": {"cubic_cell_side_angstrom": 10.732, "positions_angstrom": {"Ga": [[10.272, 2.528, 7.845], [7.421, 9.356, 0.211], [2.664, 0.542, 0.16], [5.088, 5.407, 1.006], [8.17, 4.093, 2.079], [10.476, 9.193, 1.083], [5.676, 4.93, 4.441], [0.151, 5.859, 1.436], [7.91, 5.155, 10.065], [0.208, 6.205, 5.168], [10.236, 3.326, 4.706]], "In": [[4.031, 7.186, 5.571], [4.95, 9.583, 2.36], [2.122, 8.916, 3.685], [4.695, 0.039, 5.449], [0.01, 0.037, 9.239], [1.795, 1.523, 2.894], [9.799, 9.54, 4.322], [1.441, 0.675, 5.996], [8.285, 1.701, 10.606]], "O": [[0.457, 1.772, 4.418], [7.721, 8.841, 3.703], [10.127, 4.395, 7.865], [6.049, 5.566, 10.024], [0.549, 4.919, 10.608], [6.89, 6.36, 4.138], [9.164, 10.441, 0.113], [3.286, 8.541, 6.93], [4.997, 2.924, 8.28], [1.348, 9.956, 0.059], [7.062, 2.157, 1.734], [8.296, 9.276, 6.701], [4.433, 3.568, 0.731], [6.413, 0.261, 10.689], [7.523, 1.286, 8.531], [10.176, 1.991, 9.615], [1.747, 7.282, 9.134], [6.411, 4.648, 6.215], [6.295, 8.366, 1.403], [4.518, 5.519, 2.868], [9.416, 4.995, 5.127], [8.882, 2.995, 3.385], [4.069, 8.856, 9.928], [2.675, 0.153, 4.185], [6.068, 3.303, 3.682], [1.551, 4.762, 2.11], [2.414, 4.106, 9.032], [10.361, 8.79, 8.65], [4.449, 6.387, 7.892], [5.63, 0.616, 3.399], [1.698, 10.462, 8.003], [8.825, 8.223, 1.064], [2.004, 6.898, 4.36], [8.996, 2.69, 6.296], [3.169, 8.611, 1.889], [8.603, 3.76, 0.31], [8.179, 6.618, 7.01], [9.661, 7.506, 4.676], [6.967, 8.51, 9.28], [7.512, 4.193, 8.502], [6.92, 5.469, 1.614], [8.733, 0.496, 4.665], [1.052, 4.511, 4.78], [9.309, 5.708, 2.321], [9.234, 6.407, 9.539], [3.593, 1.198, 9.449], [3.382, 5.958, 0.351], [1.235, 2.487, 7.135], [0.595, 6.7, 6.962], [0.34, 9.879, 2.713], [3.471, 1.43, 6.367], [3.304, 2.936, 3.269], [0.77, 7.557, 1.089], [5.336, 10.288, 7.603], [10.057, 0.628, 7.268], [6.507, 1.247, 5.745], [0.846, 9.355, 5.564], [4.381, 8.923, 4.329], [1.765, 2.108, 0.826], [3.992, 5.124, 5.346], [3.896, 0.602, 1.533], [5.86, 7.963, 6.369]], "Sn": [[5.586, 0.946, 8.972], [4.977, 8.363, 8.227], [5.602, 4.828, 8.134], [2.396, 4.058, 0.343], [7.349, 1.692, 3.86], [2.739, 4.897, 3.737], [7.739, 7.192, 2.422], [8.374, 4.594, 6.738], [4.945, 2.268, 2.217], [0.51, 5.711, 8.793], [8.167, 0.64, 6.677], [2.621, 7.84, 0.144], [8.629, 7.981, 8.36], [7.605, 7.756, 5.423], [3.02, 2.511, 7.96], [1.361, 8.555, 7.462]]}}, "run_times": ["r²SCAN response to a field in our DFT code, 4 runs (98 atoms): 28 to 32 s each on one H100."]}